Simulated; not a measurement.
{"formula": "CaMnNiGe2", "space_group": "I-4m2", "property": "magnetic ground state among collinear orders", "method": {"name": "r²SCAN", "program": "dft", "known_error": "On metals of V to Ni other than oxides and halides in our tests, it told rightly whether a magnet has a net moment or is an antiferromagnet in 82 of 96, made strong magnets' net moments 14% too large on average, and gave moments to 13 of 22 that have no magnetic order. Its competing phases and elements may have used any of our builds. Put on one zero, their energies agreed within 0.13 meV per atom in nine of ten, but about one magnetic run in fifty ended in another state."}, "notes": ["The moments are spins alone, and a site's is that within a sphere whose radius is about 0.4 of its atom's shortest bond.", "Plain r²SCAN's moments in the antiferromagnetic metals that we tested were about right where the measured ones are large, but 1 to 2 μB too high where those are about 2 μB or less. Plain r²SCAN also gives moments, small or large, to many metals that have no magnetic order."], "caution": "Some of these results are doubtful; see the notes after them.", "values": {"magnetic_order": "antiferromagnetic", "kind_of_order_is_decided_in_this_method": true, "net_moment_μB_per_formula_unit": 0.0, "site_moments_μB": {"Mn": [3.44, -3.44], "Ge": [0.09, -0.09, 0.0]}, "list_of_orders": [{"order": "parallel spins", "energy_meV_per_magnetic_atom": 0}, {"order": "the ground state's order (spins opposed in half of the Mn–Mn pairs at 4.08 Å, all at 5.76 Å and half at 5.98 Å)", "energy_meV_per_magnetic_atom": 2.0}, {"order": "spins opposed in none of the Mn–Mn pairs at 4.08 Å, none at 5.76 Å and all at 5.98 Å", "energy_meV_per_magnetic_atom": 7.7}, {"order": "spins opposed in half of the Mn–Mn pairs at 4.08 Å, half at 5.76 Å and 1/4 at 5.98 Å", "energy_meV_per_magnetic_atom": 19.7}, {"order": "spins opposed in all of the Mn–Mn pairs at 4.08 Å, none at 5.76 Å and half at 5.98 Å", "energy_meV_per_magnetic_atom": 119}]}, "structure": {"cell": {"a": 4.029, "c": 10.642}, "sites": [["Ca", "2a", 0, 0, 0], ["Mn", "2c", 0, 0.5, 0.25], ["Ni", "2d", 0, 0.5, 0.75], ["Ge", "4e", 0, 0, 0.3803]], "relaxed_in": "r²SCAN", "starting_structure": "a calculated one from the Alexandria database"}, "ground_state": {"method": "r²SCAN", "program": "dft", "energy_above_hull_meV_per_atom": 28}, "notes_on_the_results": {"notes": ["By their coarse meshes of k-points, the list's energies can be several meV off.", "Spins are opposed in half of the Mn–Mn pairs at 4.03 Å and in all at 5.70 Å. The spins form alternating (101) layers, 3.8 Å apart.", "This is the lowest state found from five collinear starts. The list's distances and energies, per Mn, are from rougher runs with fewer k-points, on the structure relaxed from parallel spins. With the two compared states relaxed and with the full k-points, this state lies 16.3 meV per Mn below parallel spins.", "In its magnetic order, a distortion strains the crystal by up to 0.5% and shifts atoms by up to 0.01 Å, which is averaged out in the structure that is given."]}}